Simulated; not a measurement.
{"formula": "Ag2CdPuO6", "space_group": "R-3", "property": "magnetic ground state among collinear orders", "method": {"name": "r²SCAN", "program": "dft", "known_error": "On compounds of Ce, Yb and the actinides in our tests, it told rightly whether a magnet has a net moment or is an antiferromagnet in 29 of 41, and gave moments to 30 of 43 that have no magnetic order."}, "notes": ["The moments are spins alone, and a site's is that within a sphere whose radius is about 0.4 of its atom's shortest bond.", "The values with spin–orbit coupling rest on a further run, with no atom moved and the spins started along c. All the others leave it out. A small change in an actinide's spin doesn't show that the coupling matters little.", "A partly filled 5f shell has several states in r²SCAN, and a calculation can end in one that is up to 0.1 eV per atom above the lowest, with another gap and another ranking of the magnetic orders.", "The moments on plutonium are the spins alone, without the orbital moment, which opposes the spin and is usually as large or larger. The real moments on plutonium, and their order, may be quite different, or they may vanish.", "Without a U, r²SCAN can turn an insulating oxide or halide with moments into a metal.", "r²SCAN can give a metal moments that are too large, or that the real one lacks, and can choose the wrong order."], "caution": "Some of these results are doubtful; see the notes after them.", "structure": {"cell": {"a": 5.691, "c": 14.435}, "sites": [["Ag", "6c", 0, 0, 0.2552], ["Cd", "3a", 0, 0, 0], ["Pu", "3b", 0, 0, 0.5], ["O", "18f", 0.0294, 0.4013, 0.2471]], "relaxed_in": "r²SCAN", "starting_structure": "a calculated one from the Alexandria database"}, "values": {"magnetic_order": "ferromagnetic", "kind_of_order_is_decided_in_this_method": true, "net_moment_μB_per_formula_unit": 2.0, "magnetisation_T": 0.17, "site_moments_μB": {"Ag": 0.16, "Pu": 1.09, "O": 0.06}, "spin_polarisation_at_fermi_level_percent": -63, "whole_band_gap_of_the_insulating_spin_eV": 1.33, "with_spin_orbit": {"sizes_of_spin_moments_μB": {"Ag": 0.14, "Pu": 1.04}, "net_spin_moment_μB_per_formula_unit": 1.85}, "without_it_on_the_same_k_points": {"sizes_of_spin_moments_μB": {"Ag": 0.16, "Pu": 1.09}, "net_spin_moment_μB_per_formula_unit": 2.0}, "list_of_orders": [{"order": "parallel spins", "energy_meV_per_magnetic_atom": 0}, {"order": "parallel spins on Pu", "energy_meV_per_magnetic_atom": 6.9}, {"order": "spins opposed in none of the Pu–Pu pairs at 5.69 Å and all at 5.83 Å", "energy_meV_per_magnetic_atom": 14.1}, {"order": "spins opposed in 2/3 of the Pu–Pu pairs at 5.69 Å and 1/3 at 5.83 Å", "energy_meV_per_magnetic_atom": 16.5}]}, "ground_state": {"method": "r²SCAN", "program": "dft", "energy_above_hull_meV_per_atom": 102}, "notes_on_the_results": {"notes": ["By their coarse meshes of k-points, the list's energies can be several meV off.", "The polarisation is averaged over about 0.1 eV, and is negative since it favours the minority spin.", "This is the lowest state found from 15 collinear starts. The list's distances and energies, per Pu, are from rougher runs with fewer k-points, on the structure relaxed from parallel spins. With the full k-points, and relaxed only where that promised a gain, the best other state lies 15.2 meV per Pu higher. The list leaves out further states, from +18.2 up.", "It is a half-metal, with its gap in the majority spin. The polarisation's average reaches an edge of that gap, so the polarisation isn't a half-metal's 100% in the other spin, and the crystal may only be near one. r²SCAN puts the filled 5f levels of plutonium too high and the empty ones too low, which can close a gap, and then makes its magnetic order and spin polarisation unreliable.", "Spin–orbit coupling takes the ground state's density of states at the Fermi level from 0.41 to 0.60 per eV per atom. So large a change may come from a sharp peak, and is then unreliable."]}}